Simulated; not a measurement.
{"formula": "PdS2", "space_group": "C2/m", "property": "infrared spectrum", "method": {"name": "r²SCAN+rVV10, from the harmonic vibrations at Γ and the Born charges, with the response to a field in r²SCAN", "program": "dft", "known_error": "In our tests of r²SCAN on 200 measured infrared and Raman lines of 41 crystals, half of the frequencies were within 1.6% and nine in ten within 7%, soft ones worst, but no intensity was compared with a measurement."}, "notes": ["By symmetry, the optical modes are 8Ag + 4Bg, seen in Raman spectra alone; and 4Au + 8Bu, seen in infrared spectra alone.", "Only a few kinds of bond are examined in naming a mode's motion, so it may also stretch others.", "The lines are at their harmonic, transverse frequencies. Stability away from Γ wasn't calculated. Intensities are areas, averaged over directions and for a mole of the formula as it's written. A relative one has the largest as 100, and is null where symmetry forbids the line. Brackets give the direction of the field that is absorbed. Only the main shares of the kinetic energy are given."], "caution": "Some of these results are doubtful; see the notes after them.", "values": {"infrared_active_lines": 12, "strongest_line_cm-1": null}, "structure": {"cell": {"a": 22.375, "b": 3.468, "c": 4.369, "beta": 92.12}, "sites": [["Pd", "2a", 0, 0, 0], ["Pd", "4i", 0.3317, 0, 0.4786], ["S", "4i", 0.1375, 0, 0.8437], ["S", "4i", 0.2013, 0, 0.2077], ["S", "4i", 0.4685, 0, 0.6698]], "relaxed_in": "r²SCAN+rVV10", "starting_structure": "a calculated one from the Alexandria database"}, "ground_state": {"method": "r²SCAN+rVV10", "program": "dft", "energy_above_hull_meV_per_atom": 57, "magnetic_order": "none"}, "notes_on_the_results": {"notes": ["In r²SCAN+rVV10 the gap is only 0.15 eV, under the 0.3 eV that we ask of an infrared spectrum. So the spectrum's numbers are only as calculated, and none but the number of lines counts as a value.", "The Born charges, as means over directions and each element's atoms, are 1.49 for Pd and −0.74 for S. A line's dipole needn't follow from the mean Born charges, since their principal values run from −0.04 to 3.59 for Pd and from −1.85 to 0.81 for S.", "The lowest vibration at Γ, at 11 cm⁻¹, is too near zero to tell whether the crystal would distort.", "The remaining notes are on the crystal's structure and ground state.", "The crystal lies 57 meV per atom above another structure of this formula, a measured one (COD 2310589) in space group Pbca.", "In r²SCAN+rVV10, a gap as narrow as this crystal's is often half the real one, or less."]}, "run_times": {"this_property": ["r²SCAN+rVV10 finite-difference Γ-point phonons with their ground state (9 atoms, 256 k-points): 78 s on 16 vCPUs (AMD EPYC).", "r²SCAN DFPT permittivity and Born charges with their ground state (9 atoms, 256 k-points, further k-points of its own for the field's response): 67 s on 16 vCPUs (AMD EPYC).", "Together these used 39 vCPU-minutes."]}}